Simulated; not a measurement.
{"formula": "Tl2TeBr6", "space_group": "P4/mnc", "property": "the gap's shift by zero-point motion and by warming, and its slope", "method": {"name": "the gap with temperature, starting from the crystal as relaxed in r²SCAN+rVV10", "program": "VASP 6.6.1; our DFT code; the learned potential PET-OMAD; the learned potential PET-MAD", "settings": {"functional": "r2SCAN"}, "run_in": "r²SCAN", "in_general": "Second-order perturbation theory (Allen, Heine and Cardona, non-adiabatic) shifts the ground state's band edges by PBEsol's or r²SCAN's harmonic phonons, corrected for long polar waves. Thermal expansion comes from a learned potential, which relaxes the crystal itself, and its effect from the ground state's method. Anharmonicity, spin–orbit coupling and excitons are omitted. PBE's zero-point shifts mostly lie within 25% of measured ones (Miglio and others, 2020), and slopes are usually too gentle. A run that names no functional takes r²SCAN where the tool allows that for the crystal, and otherwise PBEsol. In our tests on 15 crystals, r²SCAN's zero-point shifts were 40% over measured ones at the median. PBEsol's shifts are ABINIT's or Quantum ESPRESSO 7.5's, with our own pseudopotentials. r²SCAN's are VASP's, from displaced supercells. Our scripts join the sums and work out α, the expansion, supercells' force constants and, outside ABINIT, the longest waves."}, "values": {"zero-point_shift_of_the_gap_with_r²SCAN's_phonons_in_meV": null, "shift_of_the_gap_at_300_K_from_the_static_crystal's_with_r²SCAN's_phonons_in_meV": null, "change_of_the_gap_with_temperature_near_300_K_with_r²SCAN's_phonons_in_meV/K": null, "change_of_the_gap_with_temperature_near_300_K_at_a_fixed_lattice_with_r²SCAN's_phonons_in_meV/K": null, "zero-point_shift_of_the_gap_at_a_fixed_lattice_with_r²SCAN's_phonons_in_meV": null, "shift_of_the_gap_at_300_K_at_a_fixed_lattice_with_r²SCAN's_phonons_in_meV": null, "band_gap_at_300_K_with_r²SCAN's_phonons_in_eV": null, "Fröhlich_coupling_α_of_the_more_strongly_coupled_carrier_with_r²SCAN's_phonons": null}, "structure": {"cell": {"a": 7.28, "c": 10.987}, "sites": [["Tl", "4d", 0, 0.5, 0.25], ["Te", "2a", 0, 0, 0], ["Br", "4e", 0, 0, 0.2476], ["Br", "8h", 0.2052, 0.3097, 0]], "relaxed_in": "r²SCAN+rVV10", "starting_structure": "a measured one from the Crystallography Open Database"}, "notes_on_the_results": {"notes": ["The gap with temperature, by the non-adiabatic theory of Allen, Heine and Cardona in VASP, with r²SCAN's electrons and harmonic phonons in the ground state's own cell: no result. In r²SCAN it has an imaginary phonon, of 2i meV, at Γ, so there are no harmonic vibrations to average over. So soft a mode depends on the functional and the meshes, and needn't mean that the crystal distorts."]}, "run_times": {"this_calculation": ["Our DFT code, r²SCAN single point (18 atoms, 36 k-points): 40 s on 4 vCPUs (Intel Xeon).", "Our DFT code, r²SCAN DFPT permittivity and Born charges with their ground state (18 atoms, 36 k-points, further k-points of its own for the field's response): 39 s on 16 vCPUs (Intel Xeon).", "The learned potential PET-OMAD, relaxation, and quasi-harmonic phonons in supercells (18-atom unit cell): 93 s on 4 vCPUs (AMD EPYC).", "The learned potential PET-MAD, relaxation, and quasi-harmonic phonons in supercells (18-atom unit cell): 1.8 min on 4 vCPUs (AMD EPYC)."]}}